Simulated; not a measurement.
{"step": "WBr4* → WBr3* + Br*", "face": "W(110)", "about": "Part of a network of reactions for the thermal atomic layer deposition of W on itself. The slab was cut from the crystal at rev-vdW-DF2's lattice (a = 3.172 Å), and is 6.7 Å thick, with its lowest 50% of atoms held. In rev-vdW-DF2's tests of this slab with Cl, CO and an adatom, a finer k-mesh than the energies' moved an energy of adsorption by up to 0.04 eV (2.1%), a wider cell (where the site was the same) by 0.010 eV (0.5%), and more held layers by 0.02 eV (0.8%), where the percentages are of those energies' mean size.", "method": "Plane-wave PAW DFT in our DFT code. rev-vdW-DF2 made the structures and vibrations, from starts that learned potentials proposed, and r²SCAN+rVV10, optB88-vdW and RPBE are single points on those structures. optB88-vdW is close kin to rev-vdW-DF2, so their agreement shows little, and RPBE has no dispersion, so it binds large fragments too weakly. A star marks what is adsorbed. Each fragment is alone in its cell on a clean face, where a film that grows is crowded and rough. Energies are electronic, with no zero-point energy unless they say so. The slab is W64, with its lowest 32 atoms held, in a cell of 1.14 nm² by 25 Å, with a dipole correction. Its k-mesh is 3×3 for structures and 3×3 for energies, which are extrapolated from a Gaussian smearing of 0.2 eV. Each energy had a search for lower electronic states. rev-vdW-DF2's also tested for a magnet, and the other methods have spin only where it found one. Wavenumbers are with the slab held still, so by the reduced mass the stretch of a bond to one of its atoms is too low, by up to about half where that atom is much the lighter. Reactants and products are each at their lowest found, and apart, from runs that aren't among those timed here. Atoms count as bonded within 1.22 times the sum of their covalent radii plus 0.1 Å, and hollows of different stacking aren't told apart.", "search": "The learned potential PET-MAD began 18 scans and 40 guesses with the bonds half made, and refined the lowest, which it also tried at 24 other places. Another learned potential climbed from 32 copies of the lowest tops. DFT tried 3 of the lowest paths, and a lower one may exist. Moves between sites and conformers are taken to be faster than the step. One calculator jumped between all these structures, which is the likely cause of any warning on its trajectory's energy.", "known_errors": ["Against 15 barriers of small molecules on Ru, Rh, Ir and NiAl, derived from measurements (three are those of functionals that match molecular beams, one of them RPBE), the mean absolute error was 0.41 eV (46% of the mean size) in rev-vdW-DF2, 0.50 (55%) in r²SCAN+rVV10, 0.35 (39%) in optB88-vdW and 0.16 (18%) in RPBE. On average rev-vdW-DF2 put the 7 from the gas 0.56 eV (77%) too low, the 5 splittings on the surface 0.29 eV (31%) too low and the 3 recombinations 0.28 eV (22%) too high. In rev-vdW-DF2, 29 differences between them of over 0.2 eV (0.87 on average) were 58% off, and 86% had the right sign. So rev-vdW-DF2 missed our pass mark (0.2 eV and 25%, with differences under 50% off and 85% right in sign). RPBE met it. Trends between faces are barely tested. No measured case had a halogen, a precursor or a large ligand, or was on Mo or a silicide.", "In all 26 whole reactions that were checked against tabulated enthalpies (of metal halides, carbonyls and RuO₄), all four methods put the way from the gaseous precursor to the film too far uphill, by a mean 1.6 to 1.9 eV a molecule (47% to 57% of the mean size). Their spread doesn't show this error, and how it's shared among the steps is unknown.", "A random 162 steps were searched again on PET-MAD alone, about three times as hard and from another seed. In rev-vdW-DF2 its top was over 0.1 eV lower (about 14% of a typical barrier) in 24, and that much higher in 11. Only 10 of the lower ones were converged saddles that lead to the products, and those were at most 0.5 eV lower.", "As a test of the program alone, VASP made r²SCAN+rVV10 single points on the same structures for 1099 steps of smaller fragments without spin. Its barriers differed from our DFT code's by a mean 0.004 eV (0.6% of their mean size), and by at most 0.03."], "outcome": "The top is a saddle that was converged on DFT's forces, with a negative curvature along its mode. DFT relaxations from its two sides gave the structures before and after it. Those could stop at 0.05 eV/Å, so either may be a shelf and no true minimum.", "top_above_the_reactants_eV": {"rev-vdW-DF2": 0.15, "r²SCAN+rVV10": 0.18, "optB88-vdW": 0.14, "RPBE": 0.13, "range": "0.05 eV, 33% of their mean size (0.04 eV without RPBE)"}, "rates": {"about": "By transition-state theory, at kT/h over the highest in free energy of the top and the two sides, with no tunnelling, diffusion or count of equivalent paths. Where two fragments meet, a constant is per site, and is to be multiplied by both coverages. The adsorbate's atoms vibrate harmonically on a rigid slab, with imaginary modes and those under 50 cm⁻¹ raised to that, which understates the entropy of what is loosely bound.", "°C": [200, 300, 400], "forward": {"rev-vdW-DF2_zero_point_change_to_the_top_eV": -0.01, "rev-vdW-DF2_prefactor_over_the_top_at_300_°C_per_s": "2.7e+12", "log10_rate_constant_per_s": {"rev-vdW-DF2": [10.9, 11.2, 11.4], "r²SCAN+rVV10": [10.6, 10.9, 11.2], "optB88-vdW": [11.0, 11.2, 11.4], "RPBE": [11.1, 11.3, 11.5], "range": [0.5, 0.4, 0.3], "range_without_RPBE": [0.4, 0.3, 0.2]}}}, "in_rev-vdW-DF2": {"apart": {"WBr4*": "W to 4 W; Br to 1 W (×2); Br to 3 W (×2)", "Br*": "Br to 3 W"}, "along_the_path": {"before": {"eV_against_the_top_on_the_structures_mesh": -0.15, "parting_W1–Br5_Å": 2.76, "bonded": "W to 4 W; Br to 1 W (×2); Br to 3 W (×2)"}, "top": {"eV_against_the_top_on_the_structures_mesh": 0.0, "parting_W1–Br5_Å": 3.33, "bonded": "W to 4 W; Br to 1 W (×2); Br to 3 W (×2)"}, "after": {"eV_against_the_top_on_the_structures_mesh": -0.54, "parting_W1–Br5_Å": 4.04, "bonded": "W to 4 W; Br to 1 W (×2); Br to 3 W (×2)"}}, "at_the_top": {"bonds_to_the_slab_Å": {"W1–W(s)": [2.46, 2.47, 3.25, 3.26], "Br2–W(s)": [2.74], "Br3–W(s)": [2.73], "Br4–W(s)": [2.69, 2.77, 2.77], "Br5–W(s)": [2.67, 2.73, 2.94]}, "own_bonds_Å": {"W1–Br2": 2.54, "W1–Br3": 2.54, "W1–Br4": 3.09}, "bader_charge_e": -1.41, "bader_charges_e": {"W1": 0.54, "Br2": -0.5, "Br3": -0.5, "Br4": -0.47, "Br5": -0.47}, "work_function_eV": {"clean": 5.02, "with_it": 4.47}, "d_band_centre_of_the_bonded_atoms_when_clean_eV": 0.0, "largest_move_of_a_slab_atom_Å": 0.12, "wavenumbers_cm-1": "73i 40 51 54 61 83 88 99 106 114 138 139 156 188 216", "structure_Å": "W1 0.00 0.00 2.06; Br2 -2.10 -1.18 2.84; Br3 2.09 1.21 2.84; Br4 1.92 -2.42 2.17; Br5 -2.13 2.55 2.15; W(s) -2.26 -1.31 0.12; W(s) 0.49 -1.35 0.05; W(s) -0.48 1.34 0.04; W(s) 2.29 1.29 0.12; W(s) 1.40 -3.94 0.01; W(s) 3.29 -1.35 0.02; W(s) -3.26 1.30 0.00; W(s) -1.36 3.94 0.00"}}, "notes": ["WBr3* has no energy, as it relaxed to WBr2* + Br*."], "run_times": ["a search for a fragment's poses with the learned potential PET-MAD (69 atoms): 341 s on 16 vCPUs (Intel Xeon).", "a search for a step's saddles with the learned potential PET-MAD (69 atoms): 567 s on 16 vCPUs (AMD EPYC).", "rev-vdW-DF2 search for a saddle and its ends in our DFT code, with the learned potential PET-MAD choosing the steps (69 atoms): 2,039 s on 16 vCPUs (AMD EPYC).", "rev-vdW-DF2 relaxation of a slab in our DFT code (64 atoms): 78 s on 16 vCPUs (Intel Xeon).", "rev-vdW-DF2 single point on a slab in our DFT code, with a search for lower electronic states, 3 runs (64 to 69 atoms): 122 to 869 s each on 16 vCPUs (AMD EPYC, Intel Xeon).", "r²SCAN+rVV10 single point on a slab in our DFT code, with a search for lower electronic states, 2 runs (64 to 69 atoms): 151 to 607 s each on 16 vCPUs (AMD EPYC, Intel Xeon).", "optB88-vdW single point on a slab in our DFT code, with a search for lower electronic states, 2 runs (64 to 69 atoms): 45 to 160 s each on 16 vCPUs (AMD EPYC, Intel Xeon).", "RPBE single point on a slab in our DFT code, with a search for lower electronic states, 2 runs (64 to 69 atoms): 29 to 47 s each on 16 vCPUs (AMD EPYC).", "searches for saddles and their ends with a learned potential, and not DFT (69 atoms): 23 s on one shared H100.", "rev-vdW-DF2 force constants of an adsorbate by finite differences in our DFT code (69 atoms): 1,336 s on 16 vCPUs (AMD EPYC)."]}